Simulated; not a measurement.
{"formula": "IrSi", "space_group": "Pnma", "property": "a calculation that gave no result", "of": {"calculation": "a search for hops in a learned potential", "settings": {"ion": "Ir", "by": "vacancy"}}, "method": {"name": "a search for hops in a learned potential, for the crystal as relaxed in r²SCAN", "program": "UPET 0.3.1, and the DFT code"}, "caution": "The crystal's structure or ground state is in some doubt; see the notes after the results.", "structure": {"cell": {"a": 5.542, "b": 3.25, "c": 6.272}, "sites": [["Ir", "4c", 0.0012, 0.25, 0.2053], ["Si", "4c", 0.1813, 0.25, 0.563]], "relaxed_in": "r²SCAN", "starting_structure": "a measured one from the Crystallography Open Database"}, "ground_state": {"method": "r²SCAN", "program": "dft", "energy_above_hull_meV_per_atom": 0, "magnetic_order": "none"}, "notes_on_the_results": {"notes": ["No barrier is given for Ir by vacancies, since the search in the learned potential failed to reach the saddle of a hop that may decide the barrier, and a second search, in PET-OMat, gave no sound path either. So DFT had no sound path to calculate. The search ran in the learned potential PET-MAD, in a supercell of 64 atoms that repeats every 10.6 Å, with the crystal's lattice held. The vacancy and its saddles were then relaxed again in a cell of 256 atoms (16.7 Å), whose energies are given. Energies are counted from the vacancy's lowest form. The lowest hops are one of 2.83 Å in the ac plane, with its saddle at 2.84 eV; one of 3.05 Å, at 3.04 eV; one of 3.25 Å along b, at 3.13 eV. Of 5 candidate hops, 3 were followed to a saddle. As the potential relaxes them, without DFT, the hops that it followed to a saddle cross the crystal along a at 2.84 eV, which is at best an upper limit. That figure doesn't count as a value. Halfway along, and roughly relaxed by the potential in the smaller cell, one hop whose saddle wasn't reached lies at 2.61 eV. The search broke down there, so that is no result. Its band had its highest image at 8.23 eV when given up, which is no result either. The search was then repeated with PET-OMat as the potential. As the potential relaxes them, without DFT, the hops that it followed to a saddle cross the crystal along a at 2.64 eV, which is at best an upper limit. That figure doesn't count as a value. Halfway along, and roughly relaxed by the potential in the smaller cell, one hop whose saddle wasn't reached lies at 2.97 eV. The search broke down there, so that is no result. Its band had its highest image at 35.59 eV when given up, which is no result either. Every barrier, place, length and energy here, but the perfect crystal's, comes from structures that the learned potential relaxed and DFT didn't. Fixed settings of the search for hops, unless a run says otherwise: BFGS relaxes the defect's forms to 0.015 eV/Å or for 150 steps, whichever comes first. Each hop is first relaxed halfway along, in up to 5 of the roomiest ways past the atoms in between. Only hops that may bear on a barrier, and a few more, get a band, by one of those ways. Another way gets one only if its middle lies below that band's top, so a lower way can be missed. A band starts with 5 to 9 images between its ends, and has springs of 1 eV/Å² and the improved tangent. FIRE moves it to 0.3 eV/Å or for 25 steps, and then, with its top image climbing and looser limits for the others, to 0.04 eV/Å or for 80 steps. A band that passes a resting place is split there. A top image that hasn't settled is then moved on its own, by BFGS. A hop is given up if its ends relax to other places, if over 0.12 eV/Å is left on its top image, or if an atom jumps over 2.2 Å between images. In a larger cell BFGS relaxes each form and saddle to 0.01 eV/Å or for 110 steps, with a saddle kept from moving along its band. Any band still running 120 minutes into the search is stopped, and so is any relaxation at 180 minutes. Within one search, any second potential only recalculates the energies, with no atom moved, and its figures aren't given here.", "The remaining notes are on the crystal's structure and ground state.", "Learned potentials relaxed some other structures of this formula and put them higher, and DFT didn't calculate them, so one may still be lower."]}, "run_times": {"this_calculation": ["The learned potential PET-MAD, relaxations and nudged elastic bands for a vacancy's hops, then single points of the smaller cell in PET-OMat (63 atoms, at least 3 paths, minima and saddles relaxed again with 255 atoms): 8.1 min on 16 vCPUs (Intel Xeon).", "The learned potential PET-OMat, relaxations and nudged elastic bands for a vacancy's hops, then single points of the smaller cell in PET-MAD (63 atoms, at least 4 paths, minima and saddles relaxed again with 255 atoms): 4.1 min on 16 vCPUs (Intel Xeon).", "Together these used 3.2 vCPU-hours."]}}